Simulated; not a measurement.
{"formula": "YTaFe", "space_group": "P4/nmm", "property": "Bader charges", "method": {"name": "r²SCAN, with Bader's analysis of the density", "program": "our DFT code", "known_error": "In our tests on over 100 crystals, our DFT code's and VASP's mean charges of an element differed by 0.01 e in the median, and by about 0.3 e at most, in perchlorates, where our DFT code's match a calculation with all the electrons."}, "notes": ["A Bader charge is not an oxidation state: in a salt it's usually smaller, and in an alloy it also counts how the atoms share the space.", "Our own script averages the atoms' charges, and gives any maximum of the density on a bond between two like atoms of a non-metal or metalloid to those atoms.", "Electrons between the atoms, as in an electride, count as an atom's unless the density has a maximum there.", "The values leave out spin–orbit coupling.", "The remaining notes are on the crystal's structure and ground state.", "r²SCAN puts the magnetic metals Cr, Fe and Co too low in energy beside many of their compounds, so one that has been made can seem unstable, most of all where that element is among its competing phases.", "r²SCAN can give a metal moments that are too large, or that the real one lacks, and can choose the wrong order."], "structure": {"origin_choice": 2, "cell": {"a": 4.356, "c": 6.386}, "sites": [["Y", "2c", 0.25, 0.25, 0.3625], ["Ta", "2a", 0.75, 0.25, 0], ["Fe", "2c", 0.25, 0.25, 0.8059]], "relaxed_in": "r²SCAN", "starting_structure": "a calculated one from the Alexandria database"}, "values": {"mean_charges_e": {"Y": 1.42, "Ta": 0.39, "Fe": -1.8}, "mean_basin_volumes_Å3": {"Y": 17.9, "Ta": 18.6, "Fe": 24.0}}, "ground_state": {"method": "r²SCAN", "program": "our DFT code", "energy_above_hull_meV_per_atom": 179, "magnetic_order": "antiferromagnetic"}, "run_times": {"this_property": ["Our DFT code, r²SCAN single point with Bader charges (6 atoms, 720 k-points, spin-polarised): 2.5 min on 4 vCPUs (Intel Xeon)."]}}